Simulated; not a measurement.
{"formula": "YPtGa4", "space_group": "Cmcm", "property": "plasma frequency and Fermi velocity", "method": {"name": "r²SCAN", "program": "The DFT code and BoltzTraP2 26.3.1", "known_error": "In our tests on 28 metals, its plasma frequencies missed the measured ones by 13% in the median and were mostly too high, most of all in the magnets Fe and FeSn, at 1.7 and 2.6 times the measured."}, "notes": ["BoltzTraP2 interpolated the bands from 1122 irreducible k-points. The sums over the Fermi surface are at 300 K, without spin–orbit coupling. The plasma frequency is Drude's, unscreened. All electrons are taken to have one mean free path λ, which isn't calculated. Correlations that make electrons heavier are left out."], "structure": {"cell": {"a": 4.236, "b": 15.338, "c": 6.695}, "sites": [["Y", "4c", 0, 0.3759, 0.25], ["Pt", "4c", 0, 0.7205, 0.25], ["Ga", "4a", 0, 0, 0], ["Ga", "4c", 0, 0.5602, 0.25], ["Ga", "8f", 0, 0.1775, 0.0495]], "relaxed_in": "r²SCAN", "starting_structure": "a calculated one from the Alexandria database"}, "values": {"plasma_frequency_eV": 4.83, "rms_fermi_velocity_1e5_m_per_s": 7.8, "resistivity_times_mean_free_path_1e-16_ohm_m2": 17.4, "lowest_plasma_frequency_eV": 3.7, "highest_plasma_frequency_eV": 5.34, "resistivity_times_mean_free_path_along_best_axis_1e-16_ohm_m2": 14.8, "resistivity_times_mean_free_path_along_worst_axis_1e-16_ohm_m2": 26.4}, "ground_state": {"method": "r²SCAN", "program": "dft", "energy_above_hull_meV_per_atom": 17, "magnetic_order": "none"}, "notes_on_the_results": {"notes": ["The plasma frequency is 5.34 eV along a, 5.26 along c and 3.70 along b, with a root mean square of 4.83. On their own k-mesh, these sums have 0.27 states per eV and atom at the Fermi level.", "The resistivity times λ is 14.8 × 10⁻¹⁶ Ω m² along a, 15.0 along c and 26.4 along b, with a harmonic mean of 17.4."]}, "run_times": {"this_property": ["r²SCAN single point with band energies, 7 runs (12 atoms, 216 k-points): from 10 s (bands at 80 k-points) to 34 s (bands at 1,122 k-points) on 16 vCPUs (AMD EPYC), summing to 2.2 min.", "BoltzTraP2, band interpolation and Boltzmann transport, 4 runs (12 atoms, 6 bands): from 5 s (80 irreducible k-points) to 12 s (1,122 irreducible k-points) on 4 vCPUs (AMD EPYC), summing to 33 s.", "Together these used 37 vCPU-minutes."]}}